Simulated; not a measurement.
{"formula": "MnNi9Al2", "space_group": "P4/mmm", "property": "magnetocrystalline anisotropy and orbital moments", "method": {"name": "r²SCAN with spin–orbit coupling, in the projected form, by second variation, summed by tetrahedra", "program": "dft", "known_error": "On 20 ferromagnetic metals in our tests, given their measured structures and orders, it had the measured easy direction for 16 and the anisotropy constant within a factor of two for 10, but another order can reverse its sign. r²SCAN has no unique form for spins that can tilt. On 60 random magnets with small cells, in the DFT code but with smearing, older PAW data and coarser k-meshes, the spin–orbit part in its multicollinear form, which we trust less, differed from the projected form's by a median of 21%, and had the other sign for 6. In the projected form, second variation came within 10% of self-consistent runs for 56 of the 58 of those that had both."}, "notes": ["The anisotropy is for 0 K, and includes the dipolar energy. We haven't tested the orbital moments against measurements.", "An element's sites are numbered as they come in the structure.", "The remaining notes are on the crystal's structure and ground state.", "r²SCAN can give a metal moments that are too large, or that the real one lacks, and can choose the wrong order."], "values": {"anisotropy_constant_MJ_per_m3": -0.22, "anisotropy_energy_meV_per_magnetic_atom": -0.03, "easy_plane_at_right_angles_to": "c", "direction_is_clear_of_the_k_point_error": true, "field_that_turns_it_out_of_the_plane_T": 0.85, "spin_magnetisation_T": 0.65, "orbital_moments_μB": {"spins along c": {"Mn": 0.013, "Ni1": 0.032, "Ni2": 0.02, "Ni3": 0.02, "Ni4": 0.03}, "spins along a": {"Mn": 0.013, "Ni1": 0.033, "Ni2": 0.017, "Ni3": 0.025, "Ni4": 0.028}}}, "structure": {"cell": {"a": 3.539, "c": 10.576}, "sites": [["Mn", "1a", 0, 0, 0], ["Ni", "1c", 0.5, 0.5, 0], ["Ni", "2e", 0, 0.5, 0.5], ["Ni", "2h", 0.5, 0.5, 0.3344], ["Ni", "4i", 0, 0.5, 0.1681], ["Al", "2g", 0, 0, 0.3341]], "relaxed_in": "r²SCAN", "starting_structure": "a calculated one from the Alexandria database"}, "ground_state": {"method": "r²SCAN", "program": "dft", "energy_above_hull_meV_per_atom": 8, "magnetic_order": "ferromagnetic"}, "notes_on_the_results": {"notes": ["Spin–orbit coupling is added to the collinear state by second variation. In r²SCAN the spin moments within atomic spheres are Mn 3.55, Ni1 0.66, Ni2 0.35, Ni3 0.42, Ni4 0.57, Al −0.04 μB. The magnetic atoms are taken to be those of Mn, Ni1 and Ni4.", "The spins lie in the plane at right angles to c. Along c they cost 0.0301 meV per magnetic atom more, so K = −0.219 MJ/m³, to within about 0.014 from the k-points and how they are summed.", "In meV per magnetic atom, the energy along a less that along c is made of −0.0110 from spin–orbit coupling in second variation with smearing, −0.0031 from removing the smearing and −0.0161 from the dipolar fields between the atoms (without a sample's shape). Half the change in each element's spin–orbit energy is Mn +0.0042, Ni −0.0149, Al −0.0001. That splits what two elements cause together equally between them, and would add up to the first part if second order were exact.", "Orbital moments are means over a site's atoms, projected on orthogonalised (Löwdin) atomic orbitals, in second variation, and positive where parallel to the atom's spin.", "As a magnet it has no easy axis, and so no magnetic hardness.", "The dipolar part is summed over the spin density of the run without spin–orbit coupling. It leaves out each atom's field on itself, taking an atom to be all the points that lie nearest to it. With touching spheres as the atoms, it would be −0.0160 meV per magnetic atom, in place of −0.0161.", "In its projected form, r²SCAN sees the spin density only along the direction that is being tested, so a tilt of the spins away from that direction has no exchange field.", "The finest k-mesh has 2,304 points. The directions' energies are summed on it by tetrahedra, which have no smearing but converge more slowly with the k-mesh. The density, the spin and orbital moments and the elements' shares have a Gaussian smearing of 0.1 eV. The PAW data and the cutoff, of 528 eV, are the defaults of the DFT code."]}, "run_times": {"this_property": ["r²SCAN single point (12 atoms, 288 k-points, spin-polarised): 48 s on 4 vCPUs (Intel Xeon).", "NumPy and SciPy, dipolar sum over the spin density: 9 s on 4 vCPUs (Intel Xeon).", "r²SCAN single point with force-theorem magnetic anisotropy, continued from the converged state (12 atoms, 288 k-points, 2,304-point k-mesh for the non-self-consistent bands, spin-polarised): 8.1 min on 4 vCPUs (Intel Xeon).", "Together these used 36 vCPU-minutes."]}}